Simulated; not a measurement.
{"formula": "Mn3(C12H11N5)2(N3)6", "space_group": "C2", "property": "a calculation that gave no result", "of": {"calculation": "magnetocrystalline anisotropy", "settings": {"functional": "r2SCAN", "self-consistent": false}}, "method": {"name": "magnetocrystalline anisotropy, for the crystal as relaxed in r²SCAN+rVV10", "program": "dft"}, "notes": ["The remaining notes are on the crystal's structure and ground state.", "r²SCAN makes azides too stable beside N₂. So an azide can seem stable though the real one would release energy by giving off N₂.", "Without a U, the gap in r²SCAN+rVV10 of a compound with moments on an open d shell can be several times too narrow.", "r²SCAN+rVV10 can choose the wrong magnetic order, or give one to a crystal that really has none."], "caution": "The crystal's structure or ground state is in some doubt; see the notes after the results.", "structure": {"cell": {"a": 16.784, "b": 10.728, "c": 12.361, "beta": 129.66}, "sites": [["Mn", "2a", 0, -0.0005, 0], ["Mn", "4c", 0.114, 0.5325, 0.0301], ["C", "4c", 0.0542, 0.0518, 0.2934], ["C", "4c", 0.0989, 0.0327, 0.4331], ["C", "4c", 0.1213, 0.4892, 0.7798], ["C", "4c", 0.1207, 0.5186, 0.6699], ["C", "4c", 0.1349, 0.8783, 0.2927], ["C", "4c", 0.1262, 0.6429, 0.6445], ["C", "4c", 0.1337, 0.696, 0.8389], ["C", "4c", 0.132, 0.7335, 0.7296], ["C", "4c", 0.1389, 0.7862, 0.9335], ["C", "4c", 0.1518, 0.7984, 0.2148], ["C", "4c", 0.1644, 0.9312, 0.5036], ["C", "4c", 0.1825, 0.8526, 0.4325], ["N", "4c", 0.0561, 0.5277, 0.1436], ["N", "4c", 0.0709, 0.9767, 0.2238], ["N", "4c", 0.0923, 0.5386, 0.2639], ["N", "4c", 0.1135, 0.1253, 0.0414], ["N", "4c", 0.114, 0.8288, 0.0891], ["N", "4c", 0.1186, 0.232, 0.0236], ["N", "4c", 0.1251, 0.5503, 0.3785], ["N", "4c", 0.1219, 0.7408, 0.0164], ["N", "4c", 0.114, 0.211, 0.697], ["N", "4c", 0.1269, 0.3363, 0.0062], ["N", "4c", 0.1288, 0.5754, 0.8637], ["N", "4c", 0.16, 0.9047, 0.9314], ["N", "4c", 0.1676, 0.1247, 0.7451], ["N", "4c", 0.2226, 0.0348, 0.7926], ["H", "4c", 0.0019, 0.1294, 0.2349], ["H", "4c", 0.0815, 0.097, 0.4831], ["H", "4c", 0.1164, 0.3933, 0.8024], ["H", "4c", 0.115, 0.4448, 0.6056], ["H", "4c", 0.1247, 0.6682, 0.5584], ["H", "4c", 0.1354, 0.8314, 0.7116], ["H", "4c", 0.1637, 0.9673, 0.9959], ["H", "4c", 0.1815, 0.936, 0.8751], ["H", "4c", 0.196, 0.7131, 0.264], ["H", "4c", 0.2017, 0.9159, 0.6133], ["H", "4c", 0.2329, 0.7722, 0.483]], "relaxed_in": "r²SCAN+rVV10", "starting_structure": "a measured one from the Crystallography Open Database"}, "ground_state": {"method": "r²SCAN+rVV10", "program": "dft", "energy_above_hull_meV_per_atom": 297, "magnetic_order": "ferrimagnetic", "kind_of_order_is_decided_in_this_method": false}, "notes_on_the_results": {"notes": ["The anisotropy is not settled, since the spins' response to spin–orbit coupling comes out unstable. An unstable response may be the method's fault, or the calculated collinear order may be no minimum.", "The remaining notes are on the crystal's structure and ground state.", "Its volume ends 6% smaller than in the measured structure from which it began. The calculation leaves out thermal and zero-point expansion.", "The magnetic order is undecided, since the lowest states are too close to rank with confidence."]}, "run_times": {"this_calculation": ["r²SCAN single point with force-theorem magnetic anisotropy, stopped by an error, 2 runs (77 atoms, 3×3×3 k-mesh, spin-polarised): 8.7 to 8.8 min each on 16 vCPUs (AMD EPYC).", "r²SCAN single point with force-theorem magnetic anisotropy, stopped by an error (77 atoms, 3×3×3 k-mesh, spin-polarised): 5.4 min on 32 vCPUs (AMD EPYC).", "Together these used 7.6 vCPU-hours."]}}